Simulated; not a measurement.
{"formula": "LiRhZnSn", "space_group": "F-43m", "property": "Bader charges", "method": {"name": "r²SCAN, with Bader's analysis of the density", "program": "our DFT code", "known_error": "In our tests on over 100 crystals, our DFT code's and VASP's mean charges of an element differed by 0.01 e in the median, and by about 0.3 e at most, in perchlorates, where our DFT code's match a calculation with all the electrons."}, "notes": ["A Bader charge is not an oxidation state: in a salt it's usually smaller, and in an alloy it also counts how the atoms share the space.", "Our own script averages the atoms' charges, and gives any maximum of the density on a bond between two like atoms of a non-metal or metalloid to those atoms.", "Electrons between the atoms, as in an electride, count as an atom's unless the density has a maximum there.", "The values leave out spin–orbit coupling."], "structure": {"cell": {"a": 6.233}, "sites": [["Li", "4a", 0, 0, 0], ["Rh", "4b", 0.5, 0.5, 0.5], ["Zn", "4c", 0.25, 0.25, 0.25], ["Sn", "4d", 0.75, 0.75, 0.75]], "relaxed_in": "r²SCAN", "starting_structure": "a calculated one from the Open Quantum Materials Database"}, "values": {"mean_charges_e": {"Li": 0.85, "Rh": -1.1, "Zn": 0.17, "Sn": 0.08}, "mean_basin_volumes_Å3": {"Li": 3.2, "Rh": 21.1, "Zn": 14.8, "Sn": 21.4}}, "ground_state": {"method": "r²SCAN", "program": "our DFT code", "energy_above_hull_meV_per_atom": 12, "magnetic_order": "none"}, "run_times": {"this_property": ["Our DFT code, r²SCAN single point with Bader charges (4 atoms, 15×15×15 k-mesh): 17 s on 4 vCPUs (Intel Xeon)."]}}